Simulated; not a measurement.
{"material": "InP/Hg₀.₃₇₅Zn₀.₆₂₅Se on InP(110)", "family": "junctions between semiconductors of different families", "design": {"substrate": "InP", "face": "110", "first": "InP", "second": "Hg0.375Zn0.625Se"}, "junction": "InP/Hg₀.₃₇₅Zn₀.₆₂₅Se on InP(110)", "substrate": "InP", "face": "110", "method": "VASP. Each layer is strained to the substrate's lattice and relaxed in r²SCAN+rVV10. Its band edges are HSE06's, plus the shift that spin–orbit coupling gives the valence edge in r²SCAN. A superlattice of the two, relaxed in r²SCAN, lines them up. An alloy's conduction edge is the centre of its lowest unfolded valley. Its valence edge comes from the centre of its cell's three top levels, split again by the standard three-band formula, with its parents' calculated splitting under this strain and the cell's own strength of spin–orbit coupling.", "check_against_measurements": {"summary": "Against 14 measured junctions between families, the barrier for holes missed by 0.38 eV on average and by up to 0.75. Ten have germanium or its tin alloy as one side, six of them from one laboratory, and all ten steps came out too large in size. Only two join a III–V to a II–VI, and both came out about 0.2 eV too small. The other two, with silicon and copper chloride, came out 0.6 eV too small, and silicon-rich layers were left out of these rules after that was seen. Ten were measured on (001), where the offset depends on the interface's make-up, and all were calculated on (110). Barriers for electrons missed by 0.34 on average, their changes were no better than predicting none, and the gaps weren't scored.", "properties": {"barrier for holes": {"bar": "missed, with values 0.38 eV off on average against a bar of 0.34, though its error in a change is 0.17 where predicting no change has 0.49", "least_change_taken_as_resolved": "0.65 eV"}}, "failed": {"barrier for electrons": "an error in a change of 0.34 eV, against a bar of 0.17 and 0.33 for predicting no change"}}, "limits": "The atoms are at rest and the interfaces abrupt. Each layer is taken as coherent and uniform, whether or not it could be grown so. This method's gaps are mostly too small, by up to about 0.3 eV in cubic III–V compounds, 0.5 in cubic II–VI ones and 0.9 in ZnO, so it can close a narrow gap that is really open. Real interfaces between families mix and dope each other, which is left out. Against the centre of the top levels in cells of 256 atoms, in r²SCAN without spin–orbit coupling, an alloy's valence edge was mostly within 0.04 eV, but up to 0.12 too low in alloys of very unlike anions, whose highest, partly localised level lay up to 0.18 above it. The small cell also mixes the valleys, so the conduction edge can lie 0.3 eV above the cell's lowest level, and is then uncertain by about 0.1.", "definition": "A barrier is the step in energy that a carrier meets in passing from the first layer into the second, as the mean of the superlattice's two interfaces. For electrons it is the second layer's conduction edge less the first's, and for holes the first layer's valence edge less the second's.", "barriers_eV": {"HSE06": {"electrons": -0.374, "holes": 0.123}, "HSE06 with spin–orbit coupling": {"electrons": -0.374, "holes": 0.07}}, "alignment_as_calculated": "of type II, with electrons in the second layer and holes in the first, whose edges lie 1.01 eV apart, though its smaller barrier is near enough to zero for the method's error to change the type", "first_layer": {"material": "InP", "cell": "four atoms", "unstrained_a_by_Vegards_law_A": 5.885, "mean_strain_in_plane_percent": 0.0, "strain_along_growth_axis_percent": -0.0, "mean_tensile_stress_in_plane_GPa": -0.0, "mean_bond_lengths_A": {"In–P": 2.548}, "band_gap_eV": {"HSE06": 1.411, "HSE06 with spin–orbit coupling": 1.384}, "HSE06_valleys_above_conduction_edge_eV": {"Γ": [0.0], "L": [0.81, 0.81, 0.81, 0.81], "X": [0.97, 0.97, 0.97], "Δ": [1.04, 1.04, 1.04]}, "r2SCAN_splitting_of_top_two_valence_bands_eV": 0.0, "structure_before_relaxing": {"cell_A": [[4.161, 0.0, 0.0], [0.0, 5.885, 0.0], [0.0, 0.0, 4.161]], "symbols": ["In", "P", "In", "P"], "positions_A": [[0.0, 0.0, 1.04], [0.0, 1.471, 3.121], [2.081, 2.942, 3.121], [2.081, 4.414, 1.04]]}, "structure_after_relaxing": {"cell_A": [[4.161, 0.0, 0.0], [0.0, 5.885, 0.0], [0.0, 0.0, 4.161]], "symbols": ["In", "P", "In", "P"], "positions_A": [[0.0, 0.0, 1.04], [0.0, 1.471, 3.121], [2.081, 2.942, 3.121], [2.081, 4.414, 1.04]]}}, "second_layer": {"material": "Hg0.375Zn0.625Se", "cell": "one special quasirandom structure of 32 atoms", "unstrained_a_by_Vegards_law_A": 5.84, "mean_strain_in_plane_percent": 0.77, "strain_along_growth_axis_percent": -1.03, "mean_tensile_stress_in_plane_GPa": 0.8, "mean_bond_lengths_A": {"Hg–Se": 2.655, "Zn–Se": 2.467}, "band_gap_eV": {"HSE06": 1.16, "HSE06 with spin–orbit coupling": 1.08}, "HSE06_valleys_above_conduction_edge_eV": {"Γ": [0.0], "L": [1.44, 1.44, 1.63, 1.61], "X": [2.41, 2.41, 2.39], "Δ": [2.49, 2.49, 2.46]}, "splitting_of_top_two_valence_bands_from_its_parents_under_this_strain_eV": 0.049, "small_cells_own_highest_level_above_the_valence_edge_eV": 0.064, "structure_before_relaxing": {"cell_A": [[8.323, 0.0, 0.0], [0.0, 11.77, 0.0], [0.0, 0.0, 8.221]], "symbols": ["Hg", "Se", "Hg", "Se", "Zn", "Se", "Hg", "Se", "Hg", "Se", "Zn", "Se", "Hg", "Se", "Zn", "Se", "Zn", "Se", "Zn", "Se", "Zn", "Se", "Zn", "Se", "Hg", "Se", "Zn", "Se", "Zn", "Se", "Zn", "Se"], "positions_A": [[0.0, 0.0, 1.028], [0.0, 1.471, 3.083], [2.081, 2.942, 3.083], [2.081, 4.414, 1.028], [0.0, 0.0, 5.138], [0.0, 1.471, 7.193], [2.081, 2.942, 7.193], [2.081, 4.414, 5.138], [0.0, 5.885, 1.028], [0.0, 7.356, 3.083], [2.081, 8.828, 3.083], [2.081, 10.299, 1.028], [0.0, 5.885, 5.138], [0.0, 7.356, 7.193], [2.081, 8.828, 7.193], [2.081, 10.299, 5.138], [4.161, 0.0, 1.028], [4.161, 1.471, 3.083], [6.242, 2.942, 3.083], [6.242, 4.414, 1.028], [4.161, 0.0, 5.138], [4.161, 1.471, 7.193], [6.242, 2.942, 7.193], [6.242, 4.414, 5.138], [4.161, 5.885, 1.028], [4.161, 7.356, 3.083], [6.242, 8.828, 3.083], [6.242, 10.299, 1.028], [4.161, 5.885, 5.138], [4.161, 7.356, 7.193], [6.242, 8.828, 7.193], [6.242, 10.299, 5.138]]}, "structure_after_relaxing": {"cell_A": [[8.323, 0.0, 0.0], [0.0, 11.77, 0.0], [0.0, 0.0, 8.174]], "symbols": ["Hg", "Se", "Hg", "Se", "Zn", "Se", "Hg", "Se", "Hg", "Se", "Zn", "Se", "Hg", "Se", "Zn", "Se", "Zn", "Se", "Zn", "Se", "Zn", "Se", "Zn", "Se", "Hg", "Se", "Zn", "Se", "Zn", "Se", "Zn", "Se"], "positions_A": [[-0.02, -0.089, 1.022], [-0.114, 1.443, 3.195], [2.145, 2.826, 3.117], [2.074, 4.427, 1.022], [-0.032, -0.074, 5.109], [-0.114, 1.443, 7.023], [2.145, 2.826, 7.101], [2.191, 4.579, 5.109], [-0.089, 5.937, 1.022], [-0.003, 7.63, 3.071], [2.119, 8.903, 3.106], [2.219, 10.237, 1.022], [-0.104, 5.903, 5.109], [-0.003, 7.63, 7.147], [2.119, 8.903, 7.112], [2.082, 10.372, 5.109], [4.198, -0.073, 1.022], [4.297, 1.295, 3.07], [6.207, 2.864, 3.102], [6.221, 4.192, 1.022], [4.196, -0.087, 5.109], [4.297, 1.295, 7.148], [6.207, 2.864, 7.116], [6.075, 4.332, 5.109], [4.215, 5.977, 1.022], [4.18, 7.5, 3.198], [6.216, 8.89, 3.105], [6.11, 10.178, 1.022], [4.191, 5.957, 5.109], [4.18, 7.5, 7.02], [6.216, 8.89, 7.113], [6.247, 10.311, 5.109]]}}, "superlattice_before_relaxing": {"cell_A": [[8.323, 0.0, 0.0], [0.0, 11.77, 0.0], [0.0, 0.0, 32.994]], "symbols": ["In", "P", "In", "P", "In", "P", "In", "P", "In", "P", "In", "P", "In", "P", "In", "P", "In", "P", "In", "P", "In", "P", "In", "P", "In", "P", "In", "P", "In", "P", "In", "P", "In", "P", "In", "P", "In", "P", "In", "P", "In", "P", "In", "P", "In", "P", "In", "P", "In", "P", "In", "P", "In", "P", "In", "P", "In", "P", "In", "P", "In", "P", "In", "P", "Hg", "Se", "Hg", "Se", "Zn", "Se", "Hg", "Se", "Hg", "Se", "Zn", "Se", "Hg", "Se", "Zn", "Se", "Zn", "Se", "Zn", "Se", "Zn", "Se", "Zn", "Se", "Hg", "Se", "Zn", "Se", "Zn", "Se", "Zn", "Se", "Hg", "Se", "Hg", "Se", "Zn", "Se", "Hg", "Se", "Hg", "Se", "Zn", "Se", "Hg", "Se", "Zn", "Se", "Zn", "Se", "Zn", "Se", "Zn", "Se", "Zn", "Se", "Hg", "Se", "Zn", "Se", "Zn", "Se", "Zn", "Se"], "positions_A": [[0.0, 0.0, 1.04], [0.0, 1.471, 3.121], [2.081, 2.942, 3.121], [2.081, 4.414, 1.04], [0.0, 0.0, 5.202], [0.0, 1.471, 7.282], [2.081, 2.942, 7.282], [2.081, 4.414, 5.202], [0.0, 0.0, 9.363], [0.0, 1.471, 11.444], [2.081, 2.942, 11.444], [2.081, 4.414, 9.363], [0.0, 0.0, 13.524], [0.0, 1.471, 15.605], [2.081, 2.942, 15.605], [2.081, 4.414, 13.524], [0.0, 5.885, 1.04], [0.0, 7.356, 3.121], [2.081, 8.828, 3.121], [2.081, 10.299, 1.04], [0.0, 5.885, 5.202], [0.0, 7.356, 7.282], [2.081, 8.828, 7.282], [2.081, 10.299, 5.202], [0.0, 5.885, 9.363], [0.0, 7.356, 11.444], [2.081, 8.828, 11.444], [2.081, 10.299, 9.363], [0.0, 5.885, 13.524], [0.0, 7.356, 15.605], [2.081, 8.828, 15.605], [2.081, 10.299, 13.524], [4.161, 0.0, 1.04], [4.161, 1.471, 3.121], [6.242, 2.942, 3.121], [6.242, 4.414, 1.04], [4.161, 0.0, 5.202], [4.161, 1.471, 7.282], [6.242, 2.942, 7.282], [6.242, 4.414, 5.202], [4.161, 0.0, 9.363], [4.161, 1.471, 11.444], [6.242, 2.942, 11.444], [6.242, 4.414, 9.363], [4.161, 0.0, 13.524], [4.161, 1.471, 15.605], [6.242, 2.942, 15.605], [6.242, 4.414, 13.524], [4.161, 5.885, 1.04], [4.161, 7.356, 3.121], [6.242, 8.828, 3.121], [6.242, 10.299, 1.04], [4.161, 5.885, 5.202], [4.161, 7.356, 7.282], [6.242, 8.828, 7.282], [6.242, 10.299, 5.202], [4.161, 5.885, 9.363], [4.161, 7.356, 11.444], [6.242, 8.828, 11.444], [6.242, 10.299, 9.363], [4.161, 5.885, 13.524], [4.161, 7.356, 15.605], [6.242, 8.828, 15.605], [6.242, 10.299, 13.524], [8.303, 11.681, 17.667], [8.209, 1.443, 19.84], [2.145, 2.826, 19.762], [2.074, 4.427, 17.667], [8.291, 11.696, 21.754], [8.209, 1.443, 23.668], [2.145, 2.826, 23.747], [2.191, 4.579, 21.754], [8.234, 5.937, 17.667], [8.319, 7.63, 19.716], [2.119, 8.903, 19.751], [2.219, 10.237, 17.667], [8.218, 5.903, 21.754], [8.319, 7.63, 23.792], [2.119, 8.903, 23.757], [2.082, 10.372, 21.754], [4.198, 11.697, 17.667], [4.297, 1.295, 19.715], [6.207, 2.864, 19.747], [6.221, 4.192, 17.667], [4.196, 11.683, 21.754], [4.297, 1.295, 23.793], [6.207, 2.864, 23.761], [6.075, 4.332, 21.754], [4.215, 5.977, 17.667], [4.18, 7.5, 19.843], [6.216, 8.89, 19.75], [6.11, 10.178, 17.667], [4.191, 5.957, 21.754], [4.18, 7.5, 23.665], [6.216, 8.89, 23.759], [6.247, 10.311, 21.754], [8.303, 11.681, 25.841], [8.209, 1.443, 28.015], [2.145, 2.826, 27.936], [2.074, 4.427, 25.841], [8.291, 11.696, 29.929], [8.209, 1.443, 31.842], [2.145, 2.826, 31.921], [2.191, 4.579, 29.929], [8.234, 5.937, 25.841], [8.319, 7.63, 27.891], [2.119, 8.903, 27.925], [2.219, 10.237, 25.841], [8.218, 5.903, 29.929], [8.319, 7.63, 31.966], [2.119, 8.903, 31.932], [2.082, 10.372, 29.929], [4.198, 11.697, 25.841], [4.297, 1.295, 27.889], [6.207, 2.864, 27.922], [6.221, 4.192, 25.841], [4.196, 11.683, 29.929], [4.297, 1.295, 31.968], [6.207, 2.864, 31.936], [6.075, 4.332, 29.929], [4.215, 5.977, 25.841], [4.18, 7.5, 28.017], [6.216, 8.89, 27.924], [6.11, 10.178, 25.841], [4.191, 5.957, 29.929], [4.18, 7.5, 31.84], [6.216, 8.89, 31.933], [6.247, 10.311, 29.929]]}, "superlattice_after_relaxing": {"cell_A": [[8.323, 0.0, 0.0], [0.0, 11.77, 0.0], [0.0, 0.0, 32.994]], "symbols": ["In", "P", "In", "P", "In", "P", "In", "P", "In", "P", "In", "P", "In", "P", "In", "P", "In", "P", "In", "P", "In", "P", "In", "P", "In", "P", "In", "P", "In", "P", "In", "P", "In", "P", "In", "P", "In", "P", "In", "P", "In", "P", "In", "P", "In", "P", "In", "P", "In", "P", "In", "P", "In", "P", "In", "P", "In", "P", "In", "P", "In", "P", "In", "P", "Hg", "Se", "Hg", "Se", "Zn", "Se", "Hg", "Se", "Hg", "Se", "Zn", "Se", "Hg", "Se", "Zn", "Se", "Zn", "Se", "Zn", "Se", "Zn", "Se", "Zn", "Se", "Hg", "Se", "Zn", "Se", "Zn", "Se", "Zn", "Se", "Hg", "Se", "Hg", "Se", "Zn", "Se", "Hg", "Se", "Hg", "Se", "Zn", "Se", "Hg", "Se", "Zn", "Se", "Zn", "Se", "Zn", "Se", "Zn", "Se", "Zn", "Se", "Hg", "Se", "Zn", "Se", "Zn", "Se", "Zn", "Se"], "positions_A": [[-0.014, -0.073, 1.06], [-0.002, 1.489, 3.072], [2.076, 2.961, 3.136], [2.074, 4.511, 1.134], [0.004, 0.028, 5.162], [0.002, 1.495, 7.243], [2.084, 2.96, 7.277], [2.08, 4.433, 5.211], [0.001, 0.022, 9.317], [0.003, 1.511, 11.381], [2.085, 2.976, 11.407], [2.084, 4.45, 9.337], [0.006, 0.039, 13.453], [0.008, 1.521, 15.504], [2.134, 2.894, 15.527], [2.093, 4.431, 13.498], [-0.052, 5.885, 1.095], [-0.012, 7.388, 3.134], [2.078, 8.852, 3.047], [2.084, 10.27, 0.933], [-0.003, 5.9, 5.196], [-0.001, 7.389, 7.257], [2.084, 8.858, 7.236], [2.082, 10.32, 5.146], [-0.001, 5.913, 9.327], [0.001, 7.371, 11.411], [2.081, 8.849, 11.416], [2.082, 10.32, 9.331], [0.004, 5.896, 13.491], [0.0, 7.444, 15.501], [2.101, 8.854, 15.544], [2.088, 10.348, 13.487], [4.169, -0.069, 1.078], [4.162, 1.5, 3.082], [6.245, 2.975, 3.035], [6.241, 4.366, 0.89], [4.158, 0.031, 5.173], [4.161, 1.489, 7.265], [6.241, 2.961, 7.243], [6.242, 4.422, 5.149], [4.164, 0.023, 9.352], [4.163, 1.506, 11.43], [6.243, 2.978, 11.427], [6.243, 4.437, 9.331], [4.162, 0.057, 13.53], [4.163, 1.379, 15.705], [6.2, 2.887, 15.586], [6.237, 4.427, 13.541], [4.206, 5.875, 1.075], [4.17, 7.389, 3.109], [6.242, 8.865, 3.1], [6.233, 10.248, 0.978], [4.163, 5.899, 5.174], [4.164, 7.385, 7.241], [6.241, 8.859, 7.247], [6.241, 10.337, 5.177], [4.167, 5.914, 9.316], [4.166, 7.382, 11.395], [6.247, 8.849, 11.409], [6.244, 10.322, 9.333], [4.164, 5.904, 13.464], [4.171, 7.408, 15.503], [6.233, 8.856, 15.494], [6.241, 10.363, 13.463], [8.311, 11.877, 17.505], [8.199, 1.378, 19.875], [2.135, 2.75, 19.783], [2.08, 4.376, 17.673], [8.289, 11.649, 21.795], [8.208, 1.404, 23.707], [2.141, 2.803, 23.758], [2.194, 4.536, 21.748], [8.262, 6.014, 17.493], [8.322, 7.572, 19.698], [2.116, 8.849, 19.822], [2.192, 10.274, 17.783], [8.224, 5.87, 21.744], [8.318, 7.58, 23.807], [2.116, 8.854, 23.798], [2.084, 10.331, 21.807], [4.186, 11.764, 17.609], [4.303, 1.251, 19.754], [6.21, 2.813, 19.851], [6.235, 4.259, 17.851], [4.196, 11.646, 21.792], [4.294, 1.264, 23.824], [6.208, 2.831, 23.803], [6.075, 4.308, 21.819], [4.203, 6.056, 17.553], [4.176, 7.448, 19.856], [6.218, 8.842, 19.789], [6.141, 10.24, 17.74], [4.19, 5.93, 21.785], [4.175, 7.455, 23.709], [6.216, 8.843, 23.797], [6.244, 10.263, 21.792], [8.299, 11.645, 25.883], [8.204, 1.4, 28.065], [2.147, 2.775, 27.98], [2.066, 4.376, 25.878], [8.289, 11.661, 29.982], [8.215, 1.454, 31.89], [2.103, 3.009, 32.196], [2.204, 4.52, 29.972], [8.238, 5.909, 25.868], [8.319, 7.599, 27.926], [2.119, 8.866, 27.964], [2.214, 10.192, 25.877], [8.242, 5.847, 29.925], [8.32, 7.54, 32.026], [2.104, 8.919, 32.015], [2.082, 10.327, 29.961], [4.196, 11.646, 25.856], [4.302, 1.252, 27.893], [6.207, 2.831, 27.929], [6.221, 4.167, 25.87], [4.195, 11.653, 29.93], [4.263, 1.41, 31.87], [6.215, 2.963, 31.994], [6.08, 4.318, 29.909], [4.195, 5.936, 25.892], [4.177, 7.469, 28.067], [6.214, 8.856, 27.975], [6.111, 10.132, 25.88], [4.187, 5.926, 29.97], [4.172, 7.454, 31.926], [6.223, 8.911, 32.061], [6.243, 10.262, 29.989]]}, "run_times": ["r²SCAN+rVV10 relaxation of a strained layer in VASP, 2 runs (4 to 32 atoms): 53 to 2,183 s each on 16 vCPUs (AMD EPYC, Intel Xeon).", "r²SCAN and HSE06 levels of a strained layer in VASP, 2 runs (4 to 32 atoms): 90 to 2,226 s each on 16 vCPUs (Intel Xeon).", "r²SCAN levels of a strained layer, without and with spin–orbit coupling, in VASP, 2 runs (4 to 32 atoms): 52 to 360 s each on 16 vCPUs (AMD EPYC, Intel Xeon).", "r²SCAN relaxation of the superlattice in VASP (128 atoms): 2,147 s on 60 vCPUs (AMD EPYC)."]}